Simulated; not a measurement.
{"formula": "Ca2Ga2O5", "space_group": "Ima2", "property": "phonon spectrum", "method": {"name": "harmonic phonons by finite displacements in r²SCAN", "program": "The DFT code for the forces and phonopy 4.13 for the interpolation, with our own scripts for the force constants and sums", "known_error": "In our tests of r²SCAN on insulators without moments, the highest optical frequency at Γ, without any longitudinal shift, was typically 1.3% from the measured one (91 crystals) and the entropy at 298 K 1.2% (62), with nine in ten within about 6 and 4%, but one soft polar mode was 30% too low."}, "notes": ["The force constants are from frozen waves at 5 distinct wavevectors, on a superlattice that is at least 10 Å across.", "The LO–TO splitting is from Born charges and ε∞ found by perturbation theory with r²SCAN.", "The optical frequencies at Γ are without the shift of the longitudinal modes.", "The sums over the modes are given whether or not the crystal survives to each temperature, and leave out anharmonicity and thermal expansion.", "An instability between the calculated wavevectors could be missed, as could a weak one to a uniform strain.", "The Debye temperature is that of a Debye spectrum with the same mean frequency, and can lie far from the usual one, which rests on the sound waves.", "The dispersion's lines are in the reciprocal axes of the conventional cell, and run from Γ up to the wave that doubles the primitive cell. A point with * is interpolated, which is least sure for the lowest branches, and can make a real mode imaginary. At ζ = 0 the longitudinal modes have their shift for that direction.", "Wavevectors q are in the reciprocal axes of the conventional cell. After ≡ comes the shortest equivalent one.", "The remaining notes are on the crystal's structure and ground state.", "The gap in r²SCAN is typically 20 to 30% too narrow, by our tests."], "structure": {"cell": {"a": 14.58, "b": 5.571, "c": 5.352}, "sites": [["Ca", "8c", 0.1071, 0.0276, 0], ["Ga", "4a", 0, 0, 0.4883], ["Ga", "4b", 0.25, 0.5707, 0.0353], ["O", "4b", 0.25, 0.6237, 0.3853], ["O", "8c", 0.0142, 0.7457, 0.24], ["O", "8c", 0.1411, 0.0701, 0.4578]], "relaxed_in": "r²SCAN", "starting_structure": "a calculated one from the Materials Project"}, "values": {"has_imaginary_modes": false, "highest_frequency_cm-1": 757, "optical_frequencies_at_gamma_cm-1": [114, 128, 148, 158, 158, 164, 164, 175, 178, 184, 185, 192, 199, 200, 211, 222, 222, 247, 255, 261, 262, 269, 289, 296, 297, 304, 314, 322, 322, 325, 342, 352, 377, 377, 378, 392, 405, 407, 416, 463, 473, 493, 597, 602, 607, 626, 646, 683, 705, 717, 754], "highest_longitudinal_frequency_at_gamma_cm-1": 757, "frequencies_at_zone_boundary_cm-1": {"q = (0, 0, 1) ≡ (1, 0, 0)": [74, 83, 102, 105, 117, 132, 143, 148, 151, 158, 165, 172, 175, 184, 203, 208, 221, 222, 228, 229, 239, 252, 256, 263, 273, 277, 288, 303, 304, 318, 321, 342, 343, 345, 359, 373, 386, 390, 399, 410, 421, 452, 489, 497, 498, 588, 600, 600, 638, 673, 692, 718, 749, 756], "q = (1/2, 0, 1/2)": [77, 77, 108, 108, 130, 130, 143, 143, 161, 161, 178, 178, 195, 195, 208, 208, 221, 221, 238, 238, 262, 262, 270, 270, 286, 286, 300, 300, 315, 315, 321, 321, 349, 349, 370, 370, 379, 379, 419, 419, 456, 456, 487, 487, 557, 557, 597, 597, 649, 649, 707, 707, 741, 741], "q = (0, 1/2, 1/2)": [79, 81, 121, 130, 133, 140, 143, 145, 160, 161, 168, 171, 176, 186, 204, 208, 213, 218, 225, 231, 256, 258, 266, 282, 285, 289, 302, 307, 312, 318, 327, 337, 355, 356, 366, 369, 392, 400, 409, 434, 436, 473, 482, 489, 580, 599, 609, 619, 621, 677, 679, 714, 722, 725], "q = (1/2, 1/2, 0)": [84, 91, 98, 108, 115, 133, 143, 150, 156, 164, 172, 173, 185, 187, 200, 206, 216, 224, 227, 228, 241, 251, 259, 264, 272, 278, 297, 300, 301, 307, 325, 334, 338, 339, 343, 377, 385, 402, 410, 422, 429, 486, 487, 512, 524, 524, 600, 616, 654, 657, 709, 712, 746, 747]}, "dispersion_cm-1": {"(ζ, 0, 0)": {"ζ = 0": [0, 0, 0, 114, 128, 148, 158, 159, 164, 166, 178, 178, 184, 185, 192, 199, 201, 211, 222, 228, 247, 261, 262, 265, 269, 289, 296, 297, 304, 322, 322, 325, 328, 352, 369, 377, 378, 392, 403, 407, 416, 463, 473, 493, 507, 597, 602, 607, 626, 646, 705, 717, 754, 757], "ζ = 1/2*": [45, 47, 77, 114, 120, 132, 150, 156, 157, 167, 171, 176, 184, 190, 192, 201, 207, 211, 235, 237, 242, 248, 258, 267, 268, 284, 289, 300, 304, 319, 322, 331, 340, 348, 367, 371, 387, 388, 402, 408, 419, 457, 480, 495, 504, 595, 598, 602, 635, 656, 701, 718, 752, 756], "ζ = 1": [74, 83, 102, 105, 117, 132, 143, 148, 151, 158, 165, 172, 175, 184, 203, 208, 221, 222, 228, 229, 239, 252, 256, 263, 273, 277, 288, 303, 304, 318, 321, 342, 343, 345, 359, 373, 386, 390, 399, 410, 421, 452, 489, 497, 498, 588, 600, 600, 638, 673, 692, 718, 749, 756]}, "(0, ζ, 0)": {"ζ = 0": [0, 0, 0, 114, 128, 148, 158, 159, 164, 165, 175, 178, 184, 185, 192, 199, 200, 211, 222, 222, 247, 255, 261, 269, 271, 290, 296, 297, 304, 314, 322, 322, 342, 350, 372, 377, 377, 392, 405, 407, 416, 442, 473, 493, 500, 597, 602, 626, 634, 683, 705, 717, 723, 754], "ζ = 1/2*": [88, 89, 91, 117, 122, 126, 131, 148, 157, 166, 174, 175, 179, 195, 204, 206, 215, 222, 226, 228, 242, 253, 257, 269, 270, 281, 283, 298, 306, 315, 323, 335, 335, 341, 342, 377, 385, 404, 407, 419, 437, 473, 502, 507, 524, 524, 600, 621, 634, 679, 700, 714, 741, 751], "ζ = 1": [74, 83, 102, 105, 117, 132, 143, 148, 151, 158, 165, 172, 175, 184, 203, 208, 221, 222, 228, 229, 239, 252, 256, 263, 273, 277, 288, 303, 304, 318, 321, 342, 343, 345, 359, 373, 386, 390, 399, 410, 421, 452, 489, 497, 498, 588, 600, 600, 638, 673, 692, 718, 749, 756]}, "(0, 0, ζ)": {"ζ = 0": [0, 0, 0, 114, 135, 148, 158, 161, 164, 164, 175, 178, 184, 185, 192, 200, 211, 222, 222, 237, 247, 255, 262, 264, 269, 289, 296, 297, 314, 320, 322, 325, 342, 352, 373, 377, 377, 378, 405, 405, 407, 463, 473, 478, 493, 597, 607, 626, 646, 683, 694, 705, 721, 754], "ζ = 1/2*": [73, 79, 102, 126, 128, 129, 135, 146, 146, 166, 179, 186, 192, 205, 208, 211, 212, 222, 229, 247, 258, 262, 273, 277, 279, 289, 291, 300, 311, 314, 321, 339, 340, 352, 362, 371, 373, 398, 404, 431, 442, 469, 480, 490, 557, 557, 591, 610, 626, 674, 696, 711, 735, 747], "ζ = 1": [74, 83, 102, 105, 117, 132, 143, 148, 151, 158, 165, 172, 175, 184, 203, 208, 221, 222, 228, 229, 239, 252, 256, 263, 273, 277, 288, 303, 304, 318, 321, 342, 343, 345, 359, 373, 386, 390, 399, 410, 421, 452, 489, 497, 498, 588, 600, 600, 638, 673, 692, 718, 749, 756]}}, "density_of_states": {"bin_width_cm-1": 40, "percent_of_modes": [0, 2, 5, 9, 10, 10, 9, 9, 9, 6, 5, 3, 4, 1, 3, 4, 2, 4, 4]}, "mean_frequency_cm-1": 337, "mean_frequency_by_element_cm-1": {"Ca": 223, "Ga": 242, "O": 420}, "debye_temperature_of_the_mean_frequency_K": 646, "widest_gap_cm-1": 0, "zero_point_energy_meV_per_atom": 62.6, "vibrational_free_energy_meV_per_atom": {"50 K": 62, "100 K": 61, "200 K": 52, "298 K": 36, "600 K": -52, "1000 K": -225}, "vibrational_entropy_J_per_K_mol_atoms": {"50 K": 0.9, "100 K": 4.4, "200 K": 12.7, "298 K": 19.8, "600 K": 35.0, "1000 K": 47.3}, "isochoric_heat_capacity_J_per_K_mol_atoms": {"50 K": 2.4, "100 K": 8.1, "200 K": 15.9, "298 K": 19.7, "600 K": 23.3, "1000 K": 24.3}, "isochoric_specific_heat_at_298_K_J_per_g_K": 0.59, "mean_on_site_force_constant_N_per_m": {"Ca": 137, "Ga": 324, "O": 198}, "rms_displacement_along_one_axis_at_298_K_Å": {"Ca": 0.082, "Ga": 0.069, "O": 0.084}, "rms_displacement_along_one_axis_at_0_K_Å": {"Ca": 0.047, "Ga": 0.037, "O": 0.057}, "rms_displacement_by_axis_at_298_K_Å": {"Ca": {"a": 0.073, "b": 0.079, "c": 0.094}, "Ga": {"a": 0.078, "b": 0.063, "c": 0.065}, "O": {"a": 0.082, "b": 0.08, "c": 0.09}}}, "ground_state": {"method": "r²SCAN", "program": "dft", "energy_above_hull_meV_per_atom": 9, "magnetic_order": "none"}, "notes_on_the_results": {"notes": ["The zone's boundary is listed only where a wave doubles the cell. The softest mode there has 43% of its kinetic energy on Ca, 37% on Ga and 20% on O, and moves the atoms mostly along c.", "The spectrum has no gap wider than 6 cm⁻¹."]}, "run_times": {"this_property": ["r²SCAN single point, 31 runs (18 atoms, 72 k-points): 20 to 27 s each on 4 vCPUs (AMD EPYC), summing to 13 min.", "r²SCAN single point, 100 runs (36 atoms, 36 k-points): 11 to 22 s each on 16 vCPUs (AMD EPYC), summing to 29 min.", "r²SCAN DFPT permittivity and Born charges with their ground state (18 atoms, 48 k-points, further k-points of its own for the field's response): 19 s on 16 vCPUs (AMD EPYC).", "phonopy, phonon spectrum and thermal properties from given force constants (18 atoms): 23 s on 4 vCPUs (Intel Xeon).", "phonopy, phonon density of states from given force constants (18 atoms): 3 s on 4 vCPUs (AMD EPYC).", "phonopy, phonon dispersion from given force constants (18 atoms): 2 s on 4 vCPUs (AMD EPYC).", "Together these used 8.6 vCPU-hours."]}}